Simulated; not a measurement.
{"formula": "Ge3Se2S", "space_group": "C2/m", "property": "Bader charges", "method": {"name": "r²SCAN, with Bader's analysis of the density", "program": "our DFT code", "known_error": "In our tests on over 100 crystals, our DFT code's and VASP's mean charges of an element differed by 0.01 e in the median, and by about 0.3 e at most, in perchlorates, where our DFT code's match a calculation with all the electrons."}, "notes": ["A Bader charge is not an oxidation state: in a salt it's usually smaller, and in an alloy it also counts how the atoms share the space.", "Our own script averages the atoms' charges, and gives any maximum of the density on a bond between two like atoms of a non-metal or metalloid to those atoms.", "Electrons between the atoms, as in an electride, count as an atom's unless the density has a maximum there."], "caution": "The crystal's structure or ground state is in some doubt; see the notes after the results.", "values": {"mean_charges_e": {"Ge": 0.77, "Se": -0.72, "S": -0.88}, "mean_basin_volumes_Å3": {"Ge": 17.5, "Se": 26.0, "S": 23.7}}, "structure": {"cell": {"a": 6.788, "b": 11.805, "c": 6.798, "beta": 109.53}, "sites": [["Ge", "4i", 0.2469, 0, 0.7544], ["Ge", "8j", 0.2504, 0.1699, 0.2622], ["Se", "2a", 0, 0, 0], ["Se", "2d", 0, 0.5, 0.5], ["Se", "4g", 0, 0.3372, 0], ["S", "4h", 0, 0.172, 0.5]], "relaxed_in": "r²SCAN", "starting_structure": "a calculated one from the Alexandria database"}, "ground_state": {"method": "r²SCAN", "program": "our DFT code", "energy_above_hull_meV_per_atom": 128, "magnetic_order": "none"}, "notes_on_the_results": {"notes": ["The remaining notes are on the crystal's structure and ground state.", "The ground state's bands, in r²SCAN, touch or overlap only slightly, and that functional can close a real gap."]}, "run_times": {"this_property": ["Our DFT code, r²SCAN single point with Bader charges (12 atoms, 360 k-points): 17 s on 16 vCPUs (Intel Xeon)."]}}